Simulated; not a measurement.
{"formula": "NdH2I", "space_group": "R-3m", "property": "effective masses", "method": {"name": "r²SCAN+rVV10 without spin–orbit coupling or phonons, as the bare bands' conductivity masses, averaged over each edge's carriers at 300 K", "program": "Our DFT code and BoltzTraP2 26.3.1", "known_error": "We have no test with 4f electrons in the core, and in our tests against HSE06 with spin–orbit coupling, r²SCAN's mean masses were 8% off for the electrons of 12 semiconductors and 13% off for the holes of nine, which were mostly too light."}, "notes": ["A carrier's mass is the harmonic mean over directions.", "The distance to the next band is the least at one k-point, among the states within 0.1 eV of the edge.", "Spin–orbit coupling on its heavy atoms can change the masses markedly.", "Real 4f levels, which are left out, can lie within the gap, and then take the place of a band edge.", "Coordinates of k are in the reciprocal axes of the conventional cell.", "The remaining notes are on the crystal's structure and ground state.", "Nd is calculated as trivalent, with its 4f electrons held in the core, so their moment and levels are left out. Its PAW file is pslibrary's, regenerated with an added f projector that was set by agreement with VASP.", "The gap in r²SCAN+rVV10 is typically 20 to 30% too narrow, by our tests.", "The ground state's values with spin–orbit coupling are our DFT code's without it, plus the changes that VASP finds in r²SCAN, since our DFT code can't add it with our PAW files that hold 4f electrons in the core."], "structure": {"cell": {"a": 3.997, "c": 33.717}, "sites": [["Nd", "6c", 0, 0, 0.1174], ["H", "6c", 0, 0, 0.1868], ["H", "6c", 0, 0, 0.4558], ["I", "6c", 0, 0, 0.2815]], "relaxed_in": "r²SCAN+rVV10", "starting_structure": "a calculated one from the Open Quantum Materials Database"}, "values": {"electron_mass_mₑ": 0.93, "electron_masses_by_direction_mₑ": {"in the ab plane": 0.81, "along c": 1.3}, "electron_density_of_states_mass_mₑ": 3.9, "effective_density_of_conduction_states_at_300_K_per_cm3": 1.9e+20, "conduction_bottom_at": "near k = (0.1, 0.1, 0)", "distance_to_the_next_conduction_band_eV": 0.37, "hole_mass_mₑ": 0.41, "hole_masses_by_direction_mₑ": {"in the ab plane": 0.27, "along c": 9.3}, "hole_density_of_states_mass_mₑ": 0.65, "effective_density_of_valence_states_at_300_K_per_cm3": 1.3e+19, "valence_top_at": "Γ", "distance_to_the_next_valence_band_eV": 0.96}, "ground_state": {"method": "r²SCAN+rVV10", "program": "our DFT code", "energy_above_hull_meV_per_atom": 0, "magnetic_order_without_4f_moments": "none"}, "run_times": {"this_property": ["Our DFT code, r²SCAN+rVV10 single point with band energies, 3 runs (8 atoms, 100 k-points): from 6 s (bands at 1 k-point) to 21 s (bands at 76 k-points) on 4 vCPUs (Intel Xeon), summing to 37 s.", "Our DFT code, r²SCAN+rVV10 single point with band energies, 4 runs (8 atoms, 100 k-points): from 8 s (bands at 260 k-points) to 9 s (bands at 320 k-points) on 16 vCPUs (Intel Xeon), summing to 34 s.", "BoltzTraP2, band interpolation and Boltzmann transport (8 atoms, 5 bands, 595 irreducible k-points): 24 s on 4 vCPUs (AMD EPYC).", "Together these used 13 vCPU-minutes."]}}